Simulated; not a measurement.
{"formula": "MgO", "space_group": "Fm-3m", "property": "relaxed structure and ground state", "method": {"name": "AM05", "program": "VASP 6.6.1", "in_general": "The crystal is relaxed with density functional theory in VASP, a plane-wave PAW code, using AM05, a GGA functional, with spin. DFT starts from a learned potential's guess (PET-MAD or PET-OMat) where that lies near the starting structure, and from the starting structure too where the guess goes far. A few collinear magnetic orders are tried wherever a moment survives, and the relaxation keeps the starting symmetry unless such an order lowers it. All this is at 0 K, for perfectly ordered crystals, without zero-point energy, spin–orbit coupling, a Hubbard U or long-range dispersion forces. VASP gives the energies, forces and stresses, and our own optimiser moves the atoms and the cell, with the stress corrected for the finite cutoff."}, "values": {"volume_Å3_per_atom": 9.41, "density_g_per_cm3": 3.56, "band_gap_eV": 4.63, "least_direct_gap_eV": 4.63, "magnetic_order": "none"}, "structure": {"cell": {"a": 4.223}, "sites": [["Mg", "4a", 0, 0, 0], ["O", "4b", 0.5, 0.5, 0.5]], "relaxed_in": "AM05", "starting_structure": "a measured one from the Crystallography Open Database", "before_relaxation": {"space_group": "Fm-3m", "cell": {"a": 4.212}, "sites": [["Mg", "4a", 0, 0, 0], ["O", "4b", 0.5, 0.5, 0.5]]}}, "measured": ["Measured at 298 K: a = 4.212 Å (Fiquet et al., Physics and Chemistry of Minerals, 1999; COD 9006768). The relaxed volume is 0.8% larger."], "notes_on_the_results": {"notes": ["Relaxed MgO: space group Fm-3m, 2 atoms in the primitive cell, 9.41 Å³ per atom, 3.56 g/cm³", "Neighbours: Mg has 6 O at 2.11 Å [MgO₆ octahedron]. O has 6 Mg at 2.11 Å. The shortest Mg–Mg distance is 2.99 Å.", "Elemental O couldn't be calculated in AM05, so there is no formation energy.", "Magnetism: no moments survive from a start with parallel spins.", "Band gap (AM05): 4.63 eV, direct, at Γ."]}, "run_times": {"this_calculation": ["VASP, AM05 single point, 2 runs (2 atoms): 7 s (10×10×10 k-mesh) and 8 s (6×6×6 k-mesh, spin-polarised, light settings) on 16 vCPUs.", "The learned potential PET-OMat, finite-difference Hessian to precondition DFT's relaxation (2 atoms): 10 s on 4 vCPUs (AMD EPYC).", "VASP, AM05 relaxation (2 atoms, 6×6×6 k-mesh, 3 steps): 15 s on 16 vCPUs (AMD EPYC).", "VASP, AM05 single point with band energies (2 atoms, 8×8×8 k-mesh, bands at 110 k-points): 7 s on 16 vCPUs (Intel Xeon).", "Together these used 11 vCPU-minutes."]}}